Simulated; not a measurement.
{"formula": "InSnF3", "space_group": "Cmcm", "property": "Mössbauer parameters", "of": {"nucleus": "119Sn"}, "method": {"name": "r²SCAN+rVV10", "program": "dft", "known_error": "In our tests its isomer shifts missed 27 measured ones by 0.12 mm/s on average, and its splittings were typically a quarter off, and too large for tin(II)."}, "notes": ["The parameters are for atoms at rest. Velocities are for the γ ray of 23.87 keV. The splitting has the sign of eQVzz, for the excited level's tabulated quadrupole moment Q of −132 mb (Stone, IAEA, INDC(NDS)-0833, 2021).", "The isomer shift is against CaSnO₃ or SnO₂, from the density at the nucleus by a straight line that is fitted to the measured shifts of 27 sites. How well it ranks similar crystals hasn't been tested.", "Spin–orbit coupling is left out, which can move the gradients at and beside In and Sn. In our tests it moved some heavy elements' by next to nothing, and Bi's in Bi₂Se₃ by over half.", "The remaining notes are on the crystal's structure and ground state.", "The gap of a halide in r²SCAN+rVV10 is typically 25 to 35% too narrow, by our tests."], "structure": {"cell": {"a": 4.329, "b": 14.129, "c": 6.049}, "sites": [["In", "4c", 0, 0.1669, 0.25], ["Sn", "4c", 0, 0.4262, 0.25], ["F", "4c", 0, 0.8889, 0.25], ["F", "8f", 0, 0.315, 0.0282]], "relaxed_in": "r²SCAN+rVV10", "starting_structure": "a calculated one from the Alexandria database"}, "values": {"sites": {"Sn": {"isomer_shift_mm_per_s": 2.93, "quadrupole_splitting_mm_per_s": 2.07, "Vzz_1e21_V_per_m2": -25.0, "asymmetry": 0.06, "Vzz_axis": "along b"}}}, "ground_state": {"method": "r²SCAN+rVV10", "program": "dft", "energy_above_hull_meV_per_atom": 106, "magnetic_order": "none"}, "notes_on_the_results": {"notes": ["By Löwdin's projections, Sn's valence shell holds 1.60 s and 1.31 p electrons, of which the p orbital along the axis of Vzz holds 0.61 electrons, and the two across it 0.35 each on average. These counts move charge from anions to cations, so they compare only between sites with like neighbours, and to about 0.03 electron. In our tests such counts followed large changes of a gradient, but not always those of about 10%. In a few test crystals an s electron was worth about +3.6 mm/s of shift, and a p electron −0.4."]}, "run_times": {"this_property": ["r²SCAN+rVV10 single point with electric field gradients (10 atoms, 216 k-points): 14 s on 4 vCPUs (AMD EPYC).", "r²SCAN+rVV10 single point (10 atoms, 216 k-points): 20 s on 4 vCPUs (AMD EPYC).", "Together these used 2.3 vCPU-minutes."]}}